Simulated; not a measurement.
{"subject": "A step of wet etching: the Si–N bond of SiCl(OH)₂–NHSiH₃, attacked in water by H₂F₃⁻, with 3 further water molecules", "context": "The cluster is a free molecule that stands for one site of nitride with leftover Cl, with no lattice to hold it. The etchant is met in concentrated HF. Clusters and etchants are crossed systematically, so this needn't be a workable etch, and one step's rate isn't a film's etch rate.", "cluster_smiles": "O[Si:1](O)(Cl)[NH:2][SiH3]", "etchant_smiles": "[F-:3].F.F", "numbered_atoms": "1 is the centre, 2 leaves it, and 3 or an atom like it attacks. Protons on N, O, S and halogens are free to move, so the names are of the starting forms.", "total_charge": -1, "method": {"search": "A learned potential (OrbMol-v2), with a correction for the solvent that we fitted to DFT, searched at random for the complexes, intermediates and saddles, with protons passing directly or by way of the other molecules. It kept only paths on which the named etchant breaks the named bond, though a water may bind the centre too, and which leave the cluster's other bonds whole. So an attack by another of the molecules, on another bond or on a capping group may be faster. Most of that search ran on a quicker network that we taught to copy the potential, which then refined the lowest. All structures are closed shells, so no path by way of radicals, or of the solid's own electrons and holes, was searched.", "structures_and_vibrations": "B3LYP-D4 in PySCF, in a C-PCM continuum of water with SMD's radii (but at least 2 Å for metals), then converged the lowest candidates, followed each saddle downhill to both its ends by relaxations in short steps, and gave the vibrations, by differences of its forces. Its basis is def2-SVP on H to F, and def2-TZVP on heavier atoms without the main groups' f functions, with diffuse functions on N, chalcogens and halogens. Every structure, vibration and energy here is from DFT or beyond. ", "energies": "Final energies are single points by PySCF, in the def2-TZVPD basis with density fitting, in SMD's continuum of water at 25 °C, with SMD18's radii for Br and I and at least 2 Å for each metal. Elements past Kr have def2's scalar-relativistic core potentials, and there is no other relativity, no spin–orbit coupling and no counterpoise correction. The second continuum is C-PCM, with 1.2 times the van der Waals radii (1.32 Å for H, and at least 2.4 Å for metals) and no surface tensions. The values in a vacuum are on the same structures. There most ions with two or more negative charges don't bind their last electrons, which only the basis holds in. CCSD(T) is a composite estimate of its basis limit in a vacuum, with ωB97M-V's solvation energy added: Hartree–Fock in quadruple zeta, MP2's correlation extrapolated from triple and quadruple zeta (both by PySCF), and Psi4's DLPNO-CCSD(T) less its local MP2 in triple zeta, with its normal cut-offs, but for a tight one on pairs and looser ones on triples. The bases are jun-cc-pV(n+d)Z for H, B to F and Al to Cl, cc-pwCVnZ for the d block, and aug-cc-pwCVnZ less its highest diffuse shell for the heavier p block, with core potentials from Cu on. The d block's outer cores and the heavier p block's d shells are correlated, and other cores are frozen. On 14 small reactions of ours, the local approximation was 0.014 eV (0.6% of their mean size) from canonical CCSD(T) on average, and at most 0.04 eV (3%), and bound every complex a little too weakly.", "charges_and_bond_orders": "Charges, Wiberg's bond orders (both in intrinsic atomic orbitals) and frontier levels are ωB97M-V's in SMD. Atoms are numbered by their lines in that point's own structure, and angles are in degrees.", "free_energies": "A free energy adds to each method's energy the zero-point and thermal terms of a rigid rotor and harmonic oscillator, with Grimme's free-rotor entropy for soft modes, at 1 mol/L. Each state is the lowest arrangement that was found for it, with no symmetry number or entropy of conformers, so values are for one bond. Changes of conformer and of hydrogen bonds, the moves of protons away from an intermediate's centre or within the reactants' and products' complexes, and a metal's uptake of water are all taken to be fast.", "barriers_and_rates": "The barrier is the largest rise in free energy along the path, from the separate reactants, their complex, or any intermediate that is reached before that rise's top. B3LYP-D4, with estimated thermal terms, judges which minima off the path are so reached. But where such a minimum seemed deep enough to raise the barrier, and its way in lay within about 30 kJ/mol of that top, ωB97M-V at 25 °C settles it for all methods. Every method's barrier is along the path that is lowest by ωB97M-V, which needn't be its own lowest. Rates are Eyring's, with no tunnelling or recrossing. The continuum is that of pure water at 25 °C at every temperature, which is a rough stand-in for a hot or concentrated bath, and its own entropy is counted in the energy. Bringing molecules together costs a gas's entropy here, so a barrier from the separate reactants probably grows too fast with temperature, by roughly 15 kJ/mol in 100 K, and these rates give no reliable activation energy."}, "known_errors": "These calculations missed their check against measurements, in every method. On 31 measured rates of molecules in water, ωB97M-V's barriers are 13 kJ/mol (17%) off on average, which is over a hundredfold in rate. It orders 49 of 53 clearly different pairs of molecules' rates rightly, but its differences are about as far off as the measured ones are large. Against 19 etch rates of Si, Ge and their compounds, each taken as one site's barrier, it's 27 kJ/mol (30%) off, and orders only 16 of 21 clear pairs rightly, so it doesn't predict selectivities. Its 22 activation energies are 30 kJ/mol (51%) too low on average. No molecule tested an oxidation, fluoride's attack on Si, or any bond of Si or Ge but Si–O, and nothing tested HfO₂, ZrO₂, a low-k film or any III–V compound but AlN. For Si–N bonds, ωB97M-V's barriers are 38 kJ/mol (40%) too low on average against six etch rates of silicon nitride, and they wrongly make it faster than silica in dilute HF. In our own tests, three new searches in place of the one, with an earlier and less thorough way of following them up, moved 102 barriers by 4 kJ/mol (6%) on average, 13 of them by over 10, and by at most 26. Converging and vibrating the structures again in a triple-zeta basis on every atom moved 21 smaller cases' barriers by 1.2 kJ/mol (1.4%) on average, and by at most 4. The forces leave out the grid's response. Adding it, on a finer grid, moved 34 structures' free energies by 0.3 kJ/mol on average (0.4% of a typical barrier), and by at most 3.", "separate_reactants": {"about": "The zero of every level is the cluster alone at 1 mol/L, and the etchant together with its waters at 1 mol/L, each in the continuum.", "cluster": {"centre": "Si2", "centre's_charge": 1.75, "centre's_neighbours": [{"atoms": "Si2–N5", "group": "NH(Si), which leaves", "length_ang": 1.688, "bond_order": 0.81, "charge": -1.21, "hydrogen_bonds_accepted": 0}, {"atoms": "Si2–O1", "group": "OH", "length_ang": 1.632, "bond_order": 0.75, "charge": -0.9, "hydrogen_bonds_accepted": 0, "angle_from_the_leaving_atom": 106}, {"atoms": "Si2–O3", "group": "OH", "length_ang": 1.631, "bond_order": 0.77, "charge": -0.9, "hydrogen_bonds_accepted": 0, "angle_from_the_leaving_atom": 108}, {"atoms": "Si2–Cl4", "group": "Cl", "length_ang": 2.092, "bond_order": 0.81, "charge": -0.4, "hydrogen_bonds_accepted": 0, "angle_from_the_leaving_atom": 114}], "highest_filled_eV": -10.104, "lowest_empty_eV": 0.615}, "etchant_with_its_waters": {"molecules": "HF₂⁻ + HF + 3 H₂O", "highest_filled_eV": -11.493}}, "mechanism": "associative: the centre takes a new group, and the bond breaks afterwards", "lowest_path_found": [{"point": "the reactants' complex", "molecules": "Si₂H₆NO₂Cl + HF₂⁻ + HF + 3 H₂O", "free_energy_at_25_C_kJ_per_mol": {"ωB97M-V": 8.3, "PBE0-D3(BJ)": 5.2, "r²SCAN-D4": -1.9, "LC-ωPBE-D3(BJ)": 12.9, "ωB97M-V in C-PCM": 10.3}, "energy_without_thermal_terms_by_ωB97M-V_kJ_per_mol": -58.9, "centre": "Si2", "centre's_charge": 1.72, "centre's_neighbours": [{"atoms": "Si2–N5", "group": "NH(Si), which leaves", "length_ang": 1.695, "bond_order": 0.81, "charge": -1.2, "hydrogen_bonds_accepted": 0}, {"atoms": "Si2–O1", "group": "OH", "length_ang": 1.621, "bond_order": 0.8, "charge": -0.93, "hydrogen_bonds_accepted": 0, "angle_from_the_leaving_atom": 110}, {"atoms": "Si2–O3", "group": "OH", "length_ang": 1.63, "bond_order": 0.76, "charge": -0.91, "hydrogen_bonds_accepted": 1, "angle_from_the_leaving_atom": 107}, {"atoms": "Si2–Cl4", "group": "Cl", "length_ang": 2.103, "bond_order": 0.79, "charge": -0.41, "hydrogen_bonds_accepted": 0, "angle_from_the_leaving_atom": 111}]}, {"point": "saddle 1", "what": "Between the two ends of its descents, Si2–F9 forms and H19 moves from F8 to F7.", "unstable_mode_per_cm": "169i", "that_mode_mostly_changes": ["Si2–F9"], "free_energy_at_25_C_kJ_per_mol": {"ωB97M-V": 33.5, "PBE0-D3(BJ)": 37.8, "r²SCAN-D4": 27.4, "LC-ωPBE-D3(BJ)": 41.0, "ωB97M-V in C-PCM": 38.1}, "energy_without_thermal_terms_by_ωB97M-V_kJ_per_mol": -36.6, "centre": "Si2", "centre's_charge": 1.73, "centre's_neighbours": [{"atoms": "Si2–N5", "group": "NH(Si), which leaves", "length_ang": 1.702, "bond_order": 0.81, "charge": -1.19, "hydrogen_bonds_accepted": 0}, {"atoms": "Si2–O1", "group": "OH", "length_ang": 1.648, "bond_order": 0.75, "charge": -0.91, "hydrogen_bonds_accepted": 0, "angle_from_the_leaving_atom": 123}, {"atoms": "Si2–O3", "group": "OH", "length_ang": 1.64, "bond_order": 0.72, "charge": -0.9, "hydrogen_bonds_accepted": 1, "angle_from_the_leaving_atom": 114}, {"atoms": "Si2–Cl4", "group": "Cl", "length_ang": 2.154, "bond_order": 0.72, "charge": -0.47, "hydrogen_bonds_accepted": 0, "angle_from_the_leaving_atom": 100}, {"atoms": "Si2–F9", "group": "F", "length_ang": 2.3, "bond_order": 0.16, "charge": -0.63, "hydrogen_bonds_accepted": 1, "angle_from_the_leaving_atom": 79}], "other_changing_bonds": [{"atoms": "F7–H19", "length_ang": 1.099, "bond_order": 0.45}, {"atoms": "F8–H19", "length_ang": 1.189, "bond_order": 0.37}]}, {"point": "intermediate 1", "what": "an adduct", "molecules": "Si₂H₆NO₂ClF⁻ + 2 HF + 3 H₂O", "free_energy_at_25_C_kJ_per_mol": {"ωB97M-V": -3.6, "PBE0-D3(BJ)": 2.1, "r²SCAN-D4": -7.9, "LC-ωPBE-D3(BJ)": 9.7, "ωB97M-V in C-PCM": -2.5}, "energy_without_thermal_terms_by_ωB97M-V_kJ_per_mol": -81.4, "centre": "Si2", "centre's_charge": 1.8, "centre's_neighbours": [{"atoms": "Si2–N5", "group": "NH(Si), which leaves", "length_ang": 1.713, "bond_order": 0.79, "charge": -1.19, "hydrogen_bonds_accepted": 0}, {"atoms": "Si2–O1", "group": "OH", "length_ang": 1.67, "bond_order": 0.7, "charge": -0.88, "hydrogen_bonds_accepted": 1, "angle_from_the_leaving_atom": 122}, {"atoms": "Si2–O3", "group": "OH", "length_ang": 1.675, "bond_order": 0.68, "charge": -0.87, "hydrogen_bonds_accepted": 1, "angle_from_the_leaving_atom": 121}, {"atoms": "Si2–Cl4", "group": "Cl", "length_ang": 2.448, "bond_order": 0.43, "charge": -0.61, "hydrogen_bonds_accepted": 0, "angle_from_the_leaving_atom": 89}, {"atoms": "Si2–F9", "group": "F", "length_ang": 1.703, "bond_order": 0.49, "charge": -0.62, "hydrogen_bonds_accepted": 1, "angle_from_the_leaving_atom": 94}]}, {"point": "saddle 2", "what": "Between the two ends of its descents, H22 moves from O10 to N5.", "unstable_mode_per_cm": "921i", "that_mode_mostly_changes": ["N5–H22", "O10–H22"], "free_energy_at_25_C_kJ_per_mol": {"ωB97M-V": 13.0, "PBE0-D3(BJ)": 16.4, "r²SCAN-D4": 1.9, "LC-ωPBE-D3(BJ)": 22.0, "ωB97M-V in C-PCM": 17.5}, "energy_without_thermal_terms_by_ωB97M-V_kJ_per_mol": -63.3, "centre": "Si2", "centre's_charge": 1.81, "centre's_neighbours": [{"atoms": "Si2–N5", "group": "NH(Si), which leaves", "length_ang": 1.792, "bond_order": 0.62, "charge": -1.08, "hydrogen_bonds_accepted": 1}, {"atoms": "Si2–O1", "group": "OH", "length_ang": 1.652, "bond_order": 0.74, "charge": -0.88, "hydrogen_bonds_accepted": 1, "angle_from_the_leaving_atom": 118}, {"atoms": "Si2–O3", "group": "OH", "length_ang": 1.658, "bond_order": 0.74, "charge": -0.9, "hydrogen_bonds_accepted": 0, "angle_from_the_leaving_atom": 119}, {"atoms": "Si2–Cl4", "group": "Cl", "length_ang": 2.388, "bond_order": 0.47, "charge": -0.59, "hydrogen_bonds_accepted": 0, "angle_from_the_leaving_atom": 86}, {"atoms": "Si2–F9", "group": "F", "length_ang": 1.689, "bond_order": 0.51, "charge": -0.64, "hydrogen_bonds_accepted": 0, "angle_from_the_leaving_atom": 92}], "other_changing_bonds": [{"atoms": "N5–H22", "length_ang": 1.329, "bond_order": 0.39}, {"atoms": "O10–H22", "length_ang": 1.196, "bond_order": 0.44}]}, {"point": "intermediate 2", "what": "an adduct", "molecules": "Si₂H₇NO₂ClF + HF₂⁻ + 3 H₂O", "free_energy_at_25_C_kJ_per_mol": {"ωB97M-V": -20.1, "PBE0-D3(BJ)": -10.7, "r²SCAN-D4": -22.4, "LC-ωPBE-D3(BJ)": -8.3, "ωB97M-V in C-PCM": -18.7}, "energy_without_thermal_terms_by_ωB97M-V_kJ_per_mol": -97.7, "centre": "Si2", "centre's_charge": 1.8, "centre's_neighbours": [{"atoms": "Si2–N5", "group": "NH₂(Si), which leaves", "length_ang": 1.932, "bond_order": 0.46, "charge": -0.95, "hydrogen_bonds_accepted": 0}, {"atoms": "Si2–O1", "group": "OH", "length_ang": 1.657, "bond_order": 0.72, "charge": -0.9, "hydrogen_bonds_accepted": 0, "angle_from_the_leaving_atom": 87}, {"atoms": "Si2–O3", "group": "OH", "length_ang": 1.632, "bond_order": 0.78, "charge": -0.94, "hydrogen_bonds_accepted": 0, "angle_from_the_leaving_atom": 95}, {"atoms": "Si2–Cl4", "group": "Cl", "length_ang": 2.315, "bond_order": 0.58, "charge": -0.56, "hydrogen_bonds_accepted": 0, "angle_from_the_leaving_atom": 174}, {"atoms": "Si2–F8", "group": "F", "length_ang": 1.635, "bond_order": 0.58, "charge": -0.6, "hydrogen_bonds_accepted": 0, "angle_from_the_leaving_atom": 88}]}, {"point": "saddle 3", "what": "Between the two ends of its descents, Si2–N5 breaks.", "unstable_mode_per_cm": "149i", "that_mode_mostly_changes": ["Si2–N5"], "free_energy_at_25_C_kJ_per_mol": {"ωB97M-V": -9.6, "PBE0-D3(BJ)": 2.5, "r²SCAN-D4": -13.8, "LC-ωPBE-D3(BJ)": 5.2, "ωB97M-V in C-PCM": -2.8}, "energy_without_thermal_terms_by_ωB97M-V_kJ_per_mol": -79.2, "centre": "Si2", "centre's_charge": 1.79, "centre's_neighbours": [{"atoms": "Si2–N5", "group": "NH₂(Si), which leaves", "length_ang": 2.463, "bond_order": 0.2, "charge": -0.98, "hydrogen_bonds_accepted": 0}, {"atoms": "Si2–O1", "group": "OH", "length_ang": 1.624, "bond_order": 0.77, "charge": -0.91, "hydrogen_bonds_accepted": 1, "angle_from_the_leaving_atom": 81}, {"atoms": "Si2–O3", "group": "OH", "length_ang": 1.62, "bond_order": 0.8, "charge": -0.92, "hydrogen_bonds_accepted": 0, "angle_from_the_leaving_atom": 85}, {"atoms": "Si2–Cl4", "group": "Cl", "length_ang": 2.144, "bond_order": 0.75, "charge": -0.45, "hydrogen_bonds_accepted": 0, "angle_from_the_leaving_atom": 174}, {"atoms": "Si2–F7", "group": "F", "length_ang": 1.615, "bond_order": 0.6, "charge": -0.58, "hydrogen_bonds_accepted": 0, "angle_from_the_leaving_atom": 78}]}, {"point": "the products' complex", "molecules": "SiH₂O₂ClF + SiH₆N⁺ + 2 F⁻ + 3 H₂O", "free_energy_at_25_C_kJ_per_mol": {"ωB97M-V": -36.4, "PBE0-D3(BJ)": -38.5, "r²SCAN-D4": -49.5, "LC-ωPBE-D3(BJ)": -30.9, "ωB97M-V in C-PCM": -29.3}, "energy_without_thermal_terms_by_ωB97M-V_kJ_per_mol": -111.5, "centre": "Si2", "centre's_charge": 1.83, "centre's_neighbours": [{"atoms": "Si2–N5", "group": "NH₃(Si), which leaves", "length_ang": 4.256, "bond_order": 0, "charge": -0.83, "hydrogen_bonds_accepted": 0}, {"atoms": "Si2–O1", "group": "OH", "length_ang": 1.602, "bond_order": 0.82, "charge": -0.96, "hydrogen_bonds_accepted": 0}, {"atoms": "Si2–O3", "group": "OH", "length_ang": 1.599, "bond_order": 0.83, "charge": -0.96, "hydrogen_bonds_accepted": 0}, {"atoms": "Si2–Cl4", "group": "Cl", "length_ang": 2.078, "bond_order": 0.82, "charge": -0.4, "hydrogen_bonds_accepted": 0}, {"atoms": "Si2–F8", "group": "F", "length_ang": 1.609, "bond_order": 0.61, "charge": -0.59, "hydrogen_bonds_accepted": 0}]}], "barrier": {"at_25_C_kJ_per_mol": {"ωB97M-V": 33.5, "PBE0-D3(BJ)": 37.8, "r²SCAN-D4": 29.3, "LC-ωPBE-D3(BJ)": 41.0, "ωB97M-V in C-PCM": 38.1}, "range_over_the_methods_kJ_per_mol": 11.7, "that_range_as_percent_of_ωB97M-V's_barrier": 35, "by_ωB97M-V_it_runs": "from the separate reactants to saddle 1", "its_parts_by_ωB97M-V_kJ_per_mol": {"energy_in_a_vacuum": -80.7, "the_continuum": 44.1, "zero_point_energy": 10.3, "thermal_enthalpy": -3.1, "minus_T_times_entropy": 62.9}, "the_same_rise_by_the_structures'_B3LYP-D4_kJ_per_mol": 41.9}, "rates": [{"celsius": 25, "barrier_by_ωB97M-V_kJ_per_mol": 33.5, "log10_of_the_rate_per_second_with_1_mol_per_L_of_etchant": {"ωB97M-V": 6.9, "PBE0-D3(BJ)": 6.2, "r²SCAN-D4": 7.7, "LC-ωPBE-D3(BJ)": 5.6, "ωB97M-V in C-PCM": 6.1}, "log10_of_the_dilute_rate_constant_from_the_separate_reactants_by_ωB97M-V_L_per_mol_s": 6.9}, {"celsius": 80, "barrier_by_ωB97M-V_kJ_per_mol": 45.2, "log10_of_the_rate_per_second_with_1_mol_per_L_of_etchant": {"ωB97M-V": 6.2, "PBE0-D3(BJ)": 5.5, "r²SCAN-D4": 7.1, "LC-ωPBE-D3(BJ)": 5.1, "ωB97M-V in C-PCM": 5.5}}], "net_reaction": {"about": "That bond's reaction with the neutral reagent, between separate molecules in the continuum with no explicit water, each at 1 mol/L but for water, which is pure. Against eight measured equilibria, ωB97M-V's net reactions are 28 kJ/mol (109%) too favourable for the four in which HF replaces a borate's OH, and 6 (47%) off on average for the rest. Against the NBS tables (Wagman et al., J. Phys. Chem. Ref. Data 11, Suppl. 2, 1982), ωB97M-V in SMD hydrates a lone HF 14 kJ/mol (43%) too weakly, and a water 4 kJ/mol (16%) too strongly, which by itself makes the side with HF too high.", "smiles": "F + O[Si](O)(Cl)N[SiH3] >> N[SiH3] + O[Si](O)(F)Cl", "free_energy_at_25_C_kJ_per_mol": {"ωB97M-V": -61.2, "PBE0-D3(BJ)": -57.0, "r²SCAN-D4": -66.9, "LC-ωPBE-D3(BJ)": -55.8, "CCSD(T)": -60.9, "ωB97M-V in C-PCM": -62.5}, "energy_without_thermal_terms_by_ωB97M-V_kJ_per_mol": -55.2}, "other_saddles_or_held_points": {"about": "These are the structures' own B3LYP-D4 energies, with no thermal terms, above the reactants' complex. None is on the paths above.", "list": [{"between": ["intermediate 2", "a side reaction's product"], "is_a_saddle": true, "energy_kJ_per_mol": 24.8, "changing_bonds_ang": ["O–H 1.23", "Si–Cl 2.37", "F–H 1.37", "O–H 1.06", "O–H 1.19"]}, {"between": ["the products' complex", "an adduct"], "is_a_saddle": true, "energy_kJ_per_mol": 36.4, "changing_bonds_ang": ["Si–N 2.47"]}, {"between": ["the reactants' complex", "intermediate 2"], "is_a_saddle": true, "energy_kJ_per_mol": 49.4, "changing_bonds_ang": ["Si–F 2.39"]}]}, "starts_in_the_search": 8680, "series": ["Si(OH)₂R–NHSiH₃, in which what changes is the group R on the centre", "SiCl(OH)₂–NHSiH₃ with each etchant"], "structures_ang": {"the separate cluster": ["O 1.765 0.213 0.268", "Si 0.550 0.442 -0.798", "O 0.817 -0.125 -2.304", "Cl 0.283 2.509 -0.977", "N -0.790 -0.360 -0.156", "Si -1.158 -0.735 1.505", "H 2.536 0.800 0.277", "H 1.335 0.393 -2.939", "H -1.511 -0.622 -0.831", "H -2.620 -0.955 1.602", "H -0.752 0.394 2.377", "H -0.455 -1.956 1.975"], "the reactants' complex": ["O -0.153 2.144 0.109", "Si -1.169 1.000 0.646", "O -0.744 -0.531 0.286", "Cl -1.194 1.125 2.746", "N -2.712 1.258 -0.007", "Si -3.947 0.093 -0.378", "F 2.668 0.526 2.436", "F 3.052 -2.226 -0.354", "F 2.362 1.667 0.433", "O 2.626 -0.159 -1.457", "O 1.213 -1.676 1.615", "O 0.115 -0.623 -2.353", "H 0.827 2.020 0.258", "H -0.007 -0.987 0.805", "H -2.958 2.232 -0.194", "H -5.241 0.811 -0.461", "H -3.706 -0.602 -1.669", "H -4.006 -0.938 0.687", "H 2.542 1.053 1.550", "H 0.041 -1.500 -2.760", "H 1.719 -0.278 -1.851", "H 2.534 0.551 -0.767", "H 2.884 -1.304 -0.847", "H 1.847 -2.003 0.942", "H 1.694 -0.937 2.043", "H -0.287 -0.715 -1.459"], "saddle 1": ["O -0.089 0.868 3.008", "Si -1.036 0.216 1.827", "O -0.398 -1.097 1.079", "Cl -2.488 -0.688 3.137", "N -2.074 1.144 0.848", "Si -1.727 2.193 -0.491", "F 1.945 -2.035 1.778", "F 3.436 -1.167 0.276", "F 0.488 1.425 0.599", "O 2.078 0.545 -0.974", "O 0.772 -0.642 -2.856", "O -1.211 -1.776 -1.431", "H 0.627 1.394 2.615", "H 0.482 -1.450 1.369", "H -3.065 1.049 1.066", "H -3.078 2.561 -1.009", "H -1.064 3.472 -0.138", "H -1.010 1.550 -1.615", "H 2.678 -1.630 1.066", "H -1.265 -2.742 -1.485", "H 1.577 0.066 -1.726", "H 1.362 0.923 -0.279", "H 2.647 -0.144 -0.493", "H 1.306 -1.332 -3.279", "H 0.034 -1.122 -2.389", "H -0.927 -1.582 -0.503"], "intermediate 1": ["O -0.543 0.241 1.507", "Si 0.773 0.672 0.573", "O 1.074 -0.262 -0.785", "Cl 1.991 -1.063 1.797", "N 1.919 1.824 1.116", "Si 3.347 1.763 2.093", "F -1.536 -0.825 -3.372", "F -2.099 -3.121 -0.083", "F -0.154 1.811 -0.291", "O -0.335 -2.459 -1.569", "O -2.965 -0.529 0.422", "O -2.279 0.797 -1.785", "H -0.326 -0.427 2.175", "H 0.850 0.200 -1.610", "H 1.705 2.765 0.783", "H 4.432 0.921 1.533", "H 3.846 3.166 2.122", "H 3.110 1.354 3.499", "H -1.853 -0.098 -2.682", "H -2.632 0.280 -1.001", "H -1.329 -2.841 -0.717", "H 0.229 -1.763 -1.147", "H -0.766 -1.978 -2.313", "H -2.149 -0.226 0.884", "H -2.797 -1.480 0.262", "H -1.512 1.278 -1.411"], "saddle 2": ["O -0.662 1.073 1.480", "Si 0.892 1.258 0.950", "O 2.000 2.170 1.781", "Cl 1.553 -0.557 2.355", "N 1.447 0.245 -0.421", "Si 3.016 -0.608 -0.436", "F -1.930 -1.022 2.761", "F -2.174 -1.911 0.635", "F 0.438 2.512 -0.085", "O -0.277 -1.487 -1.038", "O -2.827 0.632 -0.264", "O -1.671 0.066 -2.671", "H -0.873 0.330 2.079", "H 2.053 3.084 1.457", "H 1.378 0.818 -1.272", "H 2.839 -2.029 -0.082", "H 3.470 -0.520 -1.847", "H 4.014 0.049 0.431", "H -2.045 -1.452 1.815", "H -2.323 -0.342 -3.260", "H -0.962 -1.677 -0.323", "H 0.524 -0.677 -0.675", "H -0.787 -1.011 -1.760", "H -2.088 0.990 0.275", "H -2.823 -0.313 -0.001", "H -2.185 0.379 -1.882"], "intermediate 2": ["O -1.702 -0.773 -2.560", "Si -0.123 -1.060 -2.151", "O 0.353 -2.258 -1.152", "Cl 0.094 -2.461 -3.981", "N -0.341 0.255 -0.753", "Si -1.099 1.834 -1.185", "F -2.133 -0.636 1.289", "F 1.048 -0.116 -2.793", "F -0.567 -0.875 2.960", "O 0.690 1.486 2.944", "O 1.340 -1.821 1.293", "O 2.122 0.792 0.739", "H -2.018 -1.253 -3.340", "H -0.928 -0.160 -0.005", "H 0.580 0.436 -0.312", "H -0.606 2.831 -0.209", "H -2.561 1.683 -1.075", "H -0.687 2.205 -2.552", "H 2.956 1.270 0.614", "H -1.433 -0.754 2.082", "H 0.182 0.639 2.998", "H 0.025 2.166 2.756", "H 0.646 -2.064 -0.216", "H 0.653 -1.558 1.948", "H 1.817 -0.982 1.115", "H 1.693 1.175 1.546"], "saddle 3": ["O -1.606 0.260 0.013", "Si -1.177 -1.191 -0.577", "O 0.284 -1.470 -1.217", "Cl -2.311 -1.276 -2.395", "N 0.002 -1.293 1.583", "Si 0.471 -2.900 2.117", "F -1.914 -2.440 0.134", "F 2.432 -0.564 -0.020", "F 2.194 1.695 -0.271", "O -1.970 2.264 -1.650", "O 0.060 2.105 1.431", "O 0.632 2.176 -2.415", "H -1.844 0.987 -0.641", "H 1.104 -1.189 -0.736", "H 2.338 0.549 -0.144", "H -0.742 -3.588 2.611", "H 1.483 -2.860 3.204", "H 1.048 -3.631 0.966", "H 0.798 -0.661 1.462", "H -1.024 2.323 -1.946", "H -2.127 3.071 -1.137", "H -0.651 -0.831 2.221", "H 1.227 2.025 -1.644", "H -0.552 1.450 1.043", "H 0.858 2.028 0.868", "H 0.987 2.961 -2.860"], "the products' complex": ["O 1.987 -1.383 1.895", "Si 2.128 -2.304 0.592", "O 2.153 -1.585 -0.836", "Cl 0.678 -3.793 0.612", "N -1.423 -0.007 0.118", "Si -2.740 -1.090 0.710", "F 0.464 0.560 1.913", "F 3.521 -3.093 0.752", "F 0.120 -0.772 -1.935", "O 0.552 1.860 -2.054", "O -1.959 2.504 -1.184", "O 1.813 2.215 0.390", "H 1.345 -0.580 1.913", "H 1.292 -1.251 -1.307", "H -1.774 0.910 -0.239", "H -2.089 -2.278 1.292", "H -3.575 -1.431 -0.458", "H -3.497 -0.326 1.721", "H -0.711 0.222 0.870", "H -1.043 2.381 -1.547", "H -0.866 -0.411 -0.686", "H 0.419 0.881 -2.092", "H -1.899 3.280 -0.606", "H 1.056 2.000 -1.217", "H 1.323 1.597 0.996", "H 2.726 1.892 0.386"]}, "run_times": ["search by a learned potential (OrbMol-v2) plus a model of solvation (26 atoms): 729 s on 32 vCPUs (AMD EPYC).", "convergence of saddles, with the descents to their ends, by B3LYP-D4 in C-PCM water, in PySCF, 6 runs (26 atoms): 711 to 1,836 s each on 8 vCPUs (AMD EPYC, Intel Xeon).", "relaxation of the lowest candidates by B3LYP-D4 in C-PCM water, in PySCF, 4 runs (26 atoms): 405 to 519 s each on 8 vCPUs (AMD EPYC, Intel Xeon).", "vibrations by B3LYP-D4 in C-PCM water, in PySCF, 7 runs (26 atoms): 641 to 1,345 s each on 16 vCPUs (AMD EPYC, Intel Xeon).", "def2-TZVPD single points in PySCF, in four functionals in SMD water, and in ωB97M-V also in C-PCM and a vacuum, 15 runs (2 to 26 atoms): 11 to 1,719 s each on 4 vCPUs (AMD EPYC, Intel Xeon).", "search by a learned potential (OrbMol-v2) plus a model of solvation, 2 runs (12 to 14 atoms): 106 to 416 s each on 16 vCPUs (AMD EPYC).", "relaxation of the lowest candidates by B3LYP-D4 in C-PCM water, in PySCF, 5 runs (2 to 14 atoms): 12 to 201 s each on 4 vCPUs (AMD EPYC).", "vibrations by B3LYP-D4 in C-PCM water, in PySCF, 5 runs (2 to 14 atoms): 7 to 288 s each on 4 vCPUs (AMD EPYC, Intel Xeon).", "search by a learned potential (OrbMol-v2) plus a model of solvation, 3 runs (2 to 7 atoms): 11 to 127 s each on 4 vCPUs (AMD EPYC)."]}